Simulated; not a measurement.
{"formula": "Sc4GeC2Sb", "space_group": "P-6m2", "property": "orbital make-up of the electronic states", "method": {"name": "r²SCAN, with Löwdin's projections of the states", "program": "our DFT code", "known_error": "In our tests on 61 crystals, our DFT code and VASP agreed within 0.05 eV on a centre and 1 point on a share nine times in ten, but another choice of orbitals often changes a share by 10 to 60% of itself, and typically moves a centre by 0.1 eV, or by 0.3 for an early metal's d and 0.7 for a metal's p."}, "notes": ["Our DFT code projects the states on free atoms' orbitals, made orthogonal by Löwdin's method, and our own script averages over energy, so counts and shares are approximate.", "A shell's centre is the mean energy of the middle 80% of its filled states, over all its element's atoms, and its marks are the means around their 10% and 90% points. Its count includes its share of the bonds, so a formally empty shell has one too.", "Energies are from the Fermi level, and states are counted down to −17 eV. A shell may have gaps between its marks, so its centre is a mean and needn't be a level. Weight in a distant band can pull a mark far out, and the centre too.", "Densities of states are of both spins, and are converged to about 5%, except beside narrow peaks and in dips. Those at the Fermi level are averaged over about 0.1 eV, so beside a steep edge they take in its tail.", "The rest of the states lies in shells that aren't named, such as most elements' outer s, or in no orbital, as between the atoms. Most metals' empty p shells aren't projected on, so their neighbours' counts and shares take in part of that weight.", "The d shell of Sc is wide enough to take in part of the neighbours' states, so its weight in the filled states and at the Fermi level can be too high.", "These states are calculated without spin–orbit coupling, which would split Sb 5p."], "structure": {"cell": {"a": 3.374, "c": 14.063}, "sites": [["Sc", "2g", 0, 0, 0.3278], ["Sc", "2h", "1/3", "2/3", 0.1552], ["Ge", "1a", 0, 0, 0], ["C", "2i", "2/3", "1/3", 0.2454], ["Sb", "1d", "1/3", "2/3", 0.5]], "relaxed_in": "r²SCAN", "starting_structure": "a calculated one from the Open Quantum Materials Database"}, "values": {"filled_shells": {"Sc 3d": {"electrons_per_atom": 1.7, "centre_eV": null, "lower_mark_eV": null, "upper_mark_eV": -1.0}, "Ge 4s": {"electrons_per_atom": 1.6, "centre_eV": -8.08, "lower_mark_eV": -9.6, "upper_mark_eV": -5.1}, "Ge 4p": {"electrons_per_atom": 3.0, "centre_eV": -2.07, "lower_mark_eV": -4.8, "upper_mark_eV": -0.8}, "C 2p": {"electrons_per_atom": 3.5, "centre_eV": -2.11, "lower_mark_eV": -3.4, "upper_mark_eV": -1.4}, "Sb 5s": {"electrons_per_atom": 1.7, "centre_eV": -9.63, "lower_mark_eV": -11.6, "upper_mark_eV": -5.5}, "Sb 5p": {"electrons_per_atom": 3.6, "centre_eV": -3.17, "lower_mark_eV": null, "upper_mark_eV": -1.1}}, "states_at_the_fermi_level_per_eV_per_atom": 0.3, "mean_states_per_eV_per_atom_in_ranges_from_the_fermi_level": {"−1.5 to 0 eV": 0.45, "−0.3 to 0 eV": 0.22, "0 to 0.3 eV": 0.34, "0 to 1.5 eV": 0.43}, "shares_at_the_fermi_level_percent": {"Sc 3d": 67, "Ge 4p": 14, "Sb 5p": 13, "C 2p": 1, "Ge 4s": 1, "Sb 5s": 1, "the rest": 4}, "states_at_the_fermi_level_per_eV_per_atom_of_its_element": {"Sc 3d": 0.4, "Ge 4s": 0.017, "Ge 4p": 0.34, "C 2p": 0.015, "Sb 5s": 0.014, "Sb 5p": 0.31}}, "ground_state": {"method": "r²SCAN", "program": "our DFT code", "energy_above_hull_meV_per_atom": 18, "magnetic_order": "none"}, "notes_on_the_results": {"notes": ["Part of Sc 3d lies far down, among the s bands, which pull its lower mark down to −7.8 eV, and can pull its centre too, which comes out at −2.43 eV, so neither is given as a value.", "Part of Sb 5p lies far down, among the s bands, which pull its lower mark down to −6.1 eV, so that isn't given as a value.", "Within 1.5 eV of the Fermi level the density of states, per eV and atom and averaged over about 0.1 eV, is highest (1.91) at −1.45 eV. It stays above half of that from −1.98 to −1.32 eV, which reaches beyond those 1.5 eV. Within 1.5 eV of the Fermi level it is lowest (0.16) at −0.60 eV."]}, "run_times": {"this_property": ["Our DFT code, r²SCAN single point with density of states (8 atoms, 432 k-points, 2,420-point k-mesh for the density of states): 48 s on 4 vCPUs (AMD EPYC)."]}}